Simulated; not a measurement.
{"formula": "SrPt2In", "space_group": "Pmma", "property": "relaxed structure and formation energy", "method": {"name": "r²SCAN", "program": "our DFT code", "known_error": "On alloys and other crystals with few anions or none in our tests, it missed measured formation enthalpies by 0.05 eV per atom and volumes by 1.5% on average. Its competing phases and elements may have used any of our builds. Put on one zero, their energies agreed within 0.13 meV per atom in nine of ten, but about one magnetic run in fifty ended in another state."}, "notes": ["A learned potential took the relaxation's first steps, and DFT finished it. No distortion of lower symmetry was looked for, except any that an order of spins or orbitals brings, so the crystal may be unstable against one.", "The values with spin–orbit coupling rest on a further run, with no atom moved. All the others leave it out. In our tests on six compounds, our DFT code and VASP differed by 0.01 eV per atom on average in the coupling's effect on the formation energy.", "The hull is built from a list of measured and predicted phases of these elements, in the same method. Most of those were relaxed by a learned potential and then loosely by DFT, which in a few left the potential's cell as it was.", "In our tests the cohesive energies of 22 transition metals missed by 0.4 eV per atom on average, and a compound carries its elements' errors in proportion.", "The states at the Fermi level are averaged over about 0.1 eV.", "A label such as Pt1 counts that element's sites, in the structure's order.", "The formation energy is relative to fcc Sr (ferromagnetic in r²SCAN, unlike the real metal; the moments lower that metal by about 8 meV per Sr atom), fcc Pt and tetragonal In.", "Our list of phases has no other structure of this formula, so none was compared."], "values": {"formation_energy_eV_per_atom": -0.768, "energy_above_hull_meV_per_atom": 95, "cohesive_energy_eV_per_atom": 4.66, "band_gap_eV": 0.0, "states_at_fermi_level_per_eV_per_atom": 0.46, "unenhanced_sommerfeld_coefficient_mJ_per_K2_per_mol_of_atoms": 1.09, "density_g_per_cm3": 10.82, "volume_Å3_per_atom": 22.74, "magnetic_order": "none", "formation_energy_with_spin_orbit_eV_per_atom": -0.736, "band_gap_with_spin_orbit_eV": 0.0, "states_at_fermi_level_with_spin_orbit_per_eV_per_atom": 0.48, "dimensions_of_bonding": 3, "is_polar": false, "nearest_neighbours_Å": {"Pt–In": 2.69, "Pt–Pt": 2.78, "Sr–Pt": 3.03}, "neighbours": {"Sr": "7 Pt (1 at 3.03, 2 at 3.04 and 4 at 3.33 Å) and 6 In (2 at 3.51 and 4 at 3.61 Å)", "Pt1": "6 Pt (4 at 2.78 and 2 at 2.83 Å), 2 In at 2.89 Å and 4 Sr at 3.33 Å", "Pt2": "2 In at 2.69 Å, 4 Pt at 2.78 Å and 3 Sr (1 at 3.03 and 2 at 3.04 Å)", "In": "4 Pt (2 at 2.69 and 2 at 2.89 Å) and 6 Sr (2 at 3.51 and 4 at 3.61 Å)"}, "shortest_distances_of_other_pairs_Å": {"In–In": 3.64}, "lowest_mixture_of_other_formulas": [{"formula": "SrPt2In2", "space_group": "P2_1/m", "share_of_atoms": 0.625, "formation_energy_eV_per_atom": -0.813, "structure_is_from": "Alexandria"}, {"formula": "SrPt2", "space_group": "Fd-3m", "share_of_atoms": 0.375, "formation_energy_eV_per_atom": -0.946, "structure_is_from": "the Materials Project"}], "energy_above_that_mixture_meV_per_atom": 95}, "structure": {"cell": {"a": 5.659, "b": 4.383, "c": 7.335}, "sites": [["Sr", "2e", 0.25, 0, 0.282], ["Pt", "2b", 0, 0.5, 0], ["Pt", "2e", 0.25, 0, 0.8684], ["In", "2f", 0.25, 0.5, 0.6562]], "relaxed_in": "r²SCAN", "before_relaxation": {"source": "a calculated one from the Alexandria database", "space_group": "Pmma", "cell": {"a": 5.694, "b": 4.416, "c": 7.392}, "sites": [["Sr", "2e", 0.25, 0, 0.2819], ["Pt", "2b", 0, 0.5, 0], ["Pt", "2e", 0.25, 0, 0.8701], ["In", "2f", 0.25, 0.5, 0.6548]]}}, "notes_on_the_results": {"notes": ["No lower state came from starting with parallel spins."]}, "run_times": {"relaxation_and_ground_state": ["The learned potential PET-MAD, first guess at the structure, which DFT may not use (8 atoms): 19 s on 4 vCPUs (AMD EPYC).", "Our DFT code, r²SCAN single point, 5 runs (8 atoms): from 16 s (48 k-points, spin-polarised) to 41 s (480 k-points) on 4 vCPUs (Intel Xeon), summing to 1.9 min.", "Our DFT code, r²SCAN relaxation, 2 runs (8 atoms): 10 s (224 k-points, 5 steps) and 17 s (480 k-points, 4 steps) on 16 vCPUs (Intel Xeon).", "Our DFT code, r²SCAN single point with band energies (8 atoms, 240 k-points, bands at 230 k-points): 12 s on 16 vCPUs (Intel Xeon).", "Our DFT code, r²SCAN single point with density of states (8 atoms, 96 k-points, 768-point k-mesh for the density of states): 25 s on 4 vCPUs (Intel Xeon).", "Our DFT code, r²SCAN+SOC single point with density of states (8 atoms, 96 k-points, 768-point k-mesh for the density of states): 36 s on 16 vCPUs (Intel Xeon).", "Together these used 31 vCPU-minutes."]}}